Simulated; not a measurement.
{"formula": "C2H5K2NO5S2", "space_group": "P2_1/c", "property": "Bader charges", "method": {"name": "r²SCAN+rVV10, with Bader's analysis of the density", "program": "our DFT code", "known_error": "In our tests on over 100 crystals, our DFT code's and VASP's mean charges of an element differed by 0.01 e in the median, and by about 0.3 e at most, in perchlorates, where our DFT code's match a calculation with all the electrons."}, "notes": ["Sites are numbered by element in the order of the structure's list, and are given only where an element's atoms differ by 0.05 e or more.", "A Bader charge is not an oxidation state: in a salt it's usually smaller, and in an alloy it also counts how the atoms share the space.", "Our own script averages the atoms' charges, and gives any maximum of the density on a bond between two like atoms of a non-metal or metalloid to those atoms.", "The remaining notes are on the crystal's structure and ground state.", "The gap in r²SCAN+rVV10 is typically 20 to 30% too narrow, by our tests."], "caution": "The crystal's structure or ground state is in some doubt; see the notes after the results.", "structure": {"cell": {"a": 5.63, "b": 19.785, "c": 7.506, "beta": 95.86}, "sites": [["K", "4e", 0.0884, 0.0537, 0.2462], ["K", "4e", 0.1239, 0.2379, 0.4958], ["C", "4e", 0.235, 0.1062, 0.8446], ["C", "4e", 0.4961, 0.0864, 0.8746], ["O", "4e", 0.0865, 0.0641, 0.8931], ["O", "4e", 0.1839, 0.1622, 0.7736], ["O", "4e", 0.1832, 0.6712, 0.279], ["O", "4e", 0.381, 0.1711, 0.2118], ["O", "4e", 0.3755, 0.7117, 0.0239], ["N", "4e", 0.346, 0.6429, 0.666], ["H", "4e", 0.1716, 0.6252, 0.6537], ["H", "4e", 0.3606, 0.6828, 0.58], ["H", "4e", 0.3854, 0.6603, 0.7951], ["H", "4e", 0.4571, 0.5707, 0.487], ["H", "4e", 0.4751, 0.5445, 0.7154], ["S", "4e", 0.3838, 0.5682, 0.0713], ["S", "4e", 0.3907, 0.6627, 0.1749]], "relaxed_in": "r²SCAN+rVV10", "starting_structure": "a measured one from the Crystallography Open Database"}, "values": {"mean_charges_e": {"K": 0.88, "C": 1.02, "O": -1.37, "N": -1.15, "H": 0.33, "S": 1.27}, "charges_of_unlike_sites_e": {"C1": 1.78, "C2": 0.27, "O1": -1.31, "O2": -1.31, "O3": -1.42, "O4": -1.42, "O5": -1.41, "H1": 0.51, "H2": 0.49, "H3": 0.5, "H4": 0.08, "H5": 0.09, "S1": -0.58, "S2": 3.13}, "mean_basin_volumes_Å3": {"K": 19.8, "C": 6.4, "O": 16.9, "N": 12.3, "H": 3.8, "S": 19.3}}, "ground_state": {"method": "r²SCAN+rVV10", "program": "our DFT code", "energy_above_hull_meV_per_atom": 79, "magnetic_order": "none"}, "notes_on_the_results": {"notes": ["The remaining notes are on the crystal's structure and ground state.", "Its volume ends 6% smaller than in the measured structure from which it began."]}, "run_times": {"this_property": ["Our DFT code, r²SCAN+rVV10 single point with Bader charges (68 atoms, 48 k-points): 58 s on 16 vCPUs (AMD EPYC)."]}}